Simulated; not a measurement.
{"formula": "Ba3CaSn2O6", "space_group": "P-3m1", "property": "infrared spectrum", "method": {"name": "r²SCAN, from the harmonic vibrations at Γ and the Born charges", "program": "dft", "known_error": "In our tests of r²SCAN on 200 measured infrared and Raman lines of 41 crystals, half of the frequencies were within 1.6% and nine in ten within 7%, soft ones worst, but no intensity was compared with a measurement."}, "notes": ["By symmetry, the optical modes are 4A1g + 5Eg, seen in Raman spectra alone; 5A2u + 6Eu, seen in infrared spectra alone; and A1u + A2g, seen in neither.", "Only a few kinds of bond are examined in naming a mode's motion, so it may also stretch others.", "The lines are at their harmonic, transverse frequencies, and a negative one is imaginary. Stability away from Γ wasn't calculated. Intensities are areas, averaged over directions and for a mole of the formula as it's written. A relative one has the largest as 100, and is null where symmetry forbids the line. Brackets give the direction of the field that is absorbed. Only the main shares of the kinetic energy are given.", "The values leave out spin–orbit coupling.", "The remaining notes are on the crystal's structure and ground state.", "The gap in r²SCAN is typically 20 to 30% too narrow, by our tests."], "caution": "Some of these results are doubtful; see the notes after them.", "values": {"infrared_active_lines": 11, "strongest_line_cm-1": null, "as_calculated_for_the_unstable_structure": {"strongest_line_cm-1": 550, "its_intensity_km_per_mol": 2797, "total_intensity_km_per_mol": 7814, "highest_polar_longitudinal_frequency_cm-1": 670, "lines": [{"frequency_cm-1": -102, "symmetry": "A2g", "relative_intensity": null, "raman_active": false, "kinetic_energy": "O 100%", "motion": "turns SnO₃ groups"}, {"frequency_cm-1": -57, "symmetry": "A1u", "relative_intensity": null, "raman_active": false, "kinetic_energy": "O 100%", "motion": "turns SnO₃ groups"}, {"frequency_cm-1": 48, "symmetry": "Eu (⊥ c)", "relative_intensity": 19, "raman_active": false, "kinetic_energy": "Ba 74%, O 15%"}, {"frequency_cm-1": 59, "symmetry": "Eg", "relative_intensity": null, "raman_active": true, "kinetic_energy": "Ba 73%, O 26%"}, {"frequency_cm-1": 92, "symmetry": "A2u (∥ c)", "relative_intensity": 4, "raman_active": false, "kinetic_energy": "Ba 86%"}, {"frequency_cm-1": 99, "symmetry": "Eu (⊥ c)", "relative_intensity": 15, "raman_active": false, "kinetic_energy": "Ba 69%, Sn 18%"}, {"frequency_cm-1": 104, "symmetry": "A1g", "relative_intensity": null, "raman_active": true, "kinetic_energy": "Ba 87%"}, {"frequency_cm-1": 107, "symmetry": "Eg", "relative_intensity": null, "raman_active": true, "kinetic_energy": "Sn 58%, O 27%, Ba 15%", "motion": "shifts SnO₃ groups"}, {"frequency_cm-1": 145, "symmetry": "Eg", "relative_intensity": null, "raman_active": true, "kinetic_energy": "O 60%, Sn 31%", "motion": "turns SnO₃ groups"}, {"frequency_cm-1": 152, "symmetry": "A2u (∥ c)", "relative_intensity": 9, "raman_active": false, "kinetic_energy": "Ba 53%, Sn 26%"}, {"frequency_cm-1": 155, "symmetry": "Eu (⊥ c)", "relative_intensity": 21, "raman_active": false, "kinetic_energy": "O 80%, Sn 18%", "motion": "turns SnO₃ groups"}, {"frequency_cm-1": 170, "symmetry": "A1g", "relative_intensity": null, "raman_active": true, "kinetic_energy": "Sn 76%", "motion": "shifts SnO₃ groups"}, {"frequency_cm-1": 253, "symmetry": "Eu (⊥ c)", "relative_intensity": 10, "raman_active": false, "kinetic_energy": "O 88%", "motion": "bends SnO₃ groups"}, {"frequency_cm-1": 268, "symmetry": "Eu (⊥ c)", "relative_intensity": 17, "raman_active": false, "kinetic_energy": "Ca 90%"}, {"frequency_cm-1": 282, "symmetry": "Eg", "relative_intensity": null, "raman_active": true, "kinetic_energy": "O 94%", "motion": "bends SnO₃ groups"}, {"frequency_cm-1": 284, "symmetry": "A2u (∥ c)", "relative_intensity": 0, "raman_active": false, "kinetic_energy": "Ca 74%, Sn 17%"}, {"frequency_cm-1": 302, "symmetry": "A2u (∥ c)", "relative_intensity": 57, "raman_active": false, "kinetic_energy": "O 80%", "motion": "bends SnO₃ groups"}, {"frequency_cm-1": 387, "symmetry": "A1g", "relative_intensity": null, "raman_active": true, "kinetic_energy": "O 93%", "motion": "bends SnO₃ groups"}, {"frequency_cm-1": 548, "symmetry": "Eg", "relative_intensity": null, "raman_active": true, "kinetic_energy": "O 93%", "motion": "stretches Sn–O antisymmetrically"}, {"frequency_cm-1": 550, "symmetry": "Eu (⊥ c)", "relative_intensity": 100, "raman_active": false, "kinetic_energy": "O 92%", "motion": "stretches Sn–O antisymmetrically"}, {"frequency_cm-1": 628, "symmetry": "A2u (∥ c)", "relative_intensity": 28, "raman_active": false, "kinetic_energy": "O 94%", "motion": "stretches Sn–O symmetrically"}, {"frequency_cm-1": 682, "symmetry": "A1g", "relative_intensity": null, "raman_active": true, "kinetic_energy": "O 95%", "motion": "stretches Sn–O symmetrically"}]}}, "structure": {"cell": {"a": 6.116, "c": 7.067}, "sites": [["Ba", "1a", 0, 0, 0], ["Ba", "2d", "1/3", "2/3", 0.3766], ["Ca", "1b", 0, 0, 0.5], ["Sn", "2d", "1/3", "2/3", 0.8531], ["O", "6i", 0.1731, 0.8269, 0.6963]], "relaxed_in": "r²SCAN", "starting_structure": "a calculated one from the Alexandria database"}, "ground_state": {"method": "r²SCAN", "program": "dft", "energy_above_hull_meV_per_atom": 0, "magnetic_order": "none"}, "notes_on_the_results": {"notes": ["No line or strength counts as a value, since the structure is unstable.", "The Born charges, as means over directions and each element's atoms, are 2.64 for Ba, 2.86 for Ca, 1.69 for Sn and −2.36 for O. A line's dipole needn't follow from the mean Born charges, since their principal values run from −3.25 to −1.72 for O.", "An imaginary frequency means that in r²SCAN the crystal would distort along that vibration. Moving the atoms along the vibration at 102i cm⁻¹ would lower the space group to P-3."]}, "run_times": {"this_property": ["r²SCAN DFPT Γ-point phonons, permittivity and Born charges with their ground state (12 atoms, 100 k-points, further k-points of its own for the field's response): 2.5 min on 4 vCPUs (Intel Xeon Platinum 8259CL)."]}}